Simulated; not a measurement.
{"formula": "K2NaGaP2", "space_group": "Ibam", "property": "Seebeck coefficient against doping and temperature", "of": {"carriers": "electrons"}, "method": {"name": "Boltzmann equation at a constant relaxation time, on r²SCAN's bands with spin–orbit coupling and without rVV10", "program": "The DFT code and BoltzTraP2 26.3.1", "known_error": "In our only tests with gaps over 1 eV in r²SCAN, on three oxides and TiCoSb, whose gaps reach 2.2 eV, it fell short of all 14 measured coefficients, typically by a third."}, "notes": ["BoltzTraP2 interpolated the bands from 330 k-points that symmetry leaves distinct, and misses further points near the edges by about 2 meV.", "Each mass is that of one parabolic band with as many electrons and the same conductivity or Seebeck coefficient.", "The values without an axis are for grains of all orientations side by side.", "While one sign of carrier conducts, the coefficient depends on how the relaxation time changes with energy, and not on its length. The second set of values has scattering in proportion to the density of states, which in doped crystals missed measurements by more, nearly always falling short, and sometimes had the wrong sign.", "Doping only moves the Fermi level in the static crystal's bands, which is crude at 10²¹ per cm³. Phonon drag and polarons are left out, and whether the crystal can be so doped or so heated isn't calculated.", "The remaining notes are on the crystal's structure and ground state.", "The gap in r²SCAN+rVV10 is typically 20 to 30% too narrow, by our tests."], "caution": "Some of these results are doubtful; see the notes after them.", "values": {"net_doping_per_cm3": [1e+18, 1e+19, 1e+20, 1e+21], "seebeck_coefficient_microvolt_per_K": {"300 K": [-523, -328, -158, -89], "600 K": [-666, -468, -282, -135], "900 K": [-735, -537, -342, -163]}, "seebeck_coefficient_with_scattering_by_density_of_states_microvolt_per_K": {"300 K": [-456, -262, -90, -22], "600 K": [-561, -364, -177, -73], "900 K": [-643, -445, -255, -122]}, "seebeck_coefficient_by_axis_microvolt_per_K": {"a": {"300 K": [-517, -322, -149, -80], "600 K": [-652, -455, -269, -129], "900 K": [-726, -528, -334, -161]}, "b": {"300 K": [-517, -321, -146, -54], "600 K": [-629, -431, -242, -93], "900 K": [-690, -492, -297, -120]}, "c": {"300 K": [-531, -336, -169, -103], "600 K": [-688, -491, -304, -148], "900 K": [-753, -555, -360, -173]}}, "conductivity_over_relaxation_time_1e18_per_ohm_m_s": {"300 K": [0.037, 0.36, 3.5, 28], "600 K": [0.031, 0.31, 3.0, 26], "900 K": [0.028, 0.27, 2.7, 25]}, "conductivity_over_relaxation_time_by_axis_1e18_per_ohm_m_s": {"a": {"300 K": [0.03, 0.29, 2.7, 18], "600 K": [0.023, 0.23, 2.2, 17], "900 K": [0.019, 0.19, 1.9, 16]}, "b": {"300 K": [0.029, 0.29, 2.7, 15], "600 K": [0.021, 0.21, 2.0, 13], "900 K": [0.015, 0.15, 1.5, 11]}, "c": {"300 K": [0.051, 0.51, 5.0, 50], "600 K": [0.049, 0.49, 4.9, 49], "900 K": [0.048, 0.48, 4.8, 47]}}, "undoped_seebeck_coefficient_microvolt_per_K": {"900 K": -631}, "undoped_seebeck_coefficient_with_scattering_by_density_of_states_microvolt_per_K": {"900 K": -961}, "undoped_seebeck_coefficient_by_axis_microvolt_per_K": {"a": {"900 K": -234}, "b": {"900 K": -913}, "c": {"900 K": -764}}, "undoped_conductivity_over_relaxation_time_1e18_per_ohm_m_s": {"900 K": 0.00018}, "undoped_conductivity_over_relaxation_time_by_axis_1e18_per_ohm_m_s": {"a": {"900 K": 0.00016}, "b": {"900 K": 8.8e-05}, "c": {"900 K": 0.0003}}, "undoped_carriers_of_each_sign_per_cm3": {"900 K": 5200000000000000.0}, "fermi_level_above_the_conduction_band_bottom_eV": {"300 K": [-0.09, -0.03, 0.05, 0.19], "600 K": [-0.25, -0.13, 0.0, 0.17], "900 K": [-0.45, -0.27, -0.08, 0.14]}, "conductivity_mass_in_electron_masses": {"300 K": [0.77, 0.77, 0.81, 1.0], "600 K": [0.9, 0.9, 0.93, 1.1], "900 K": [1.0, 1.0, 1.0, 1.1]}, "seebeck_mass_in_electron_masses": {"300 K": [1.3, 1.3, 1.4, 3.1], "600 K": [1.9, 1.9, 2.0, 2.6], "900 K": [2.2, 2.2, 2.2, 2.3]}, "highest_power_factor_over_relaxation_time_1e10_W_per_m_K2_s": {"300 K": 22, "600 K": 48, "900 K": 65}, "doping_at_that_power_factor_per_cm3": {"300 K": 1e+21, "600 K": 1e+21, "900 K": 1e+21}, "seebeck_coefficient_at_that_power_factor_microvolt_per_K": {"300 K": -89, "600 K": -137, "900 K": -166}, "with_a_coefficient_of_at_least_100_microvolt_per_K": {"highest_power_factor_over_relaxation_time_1e10_W_per_m_K2_s": {"300 K": 20}, "doping_at_that_power_factor_per_cm3": {"300 K": 7e+20}, "seebeck_coefficient_at_that_power_factor_microvolt_per_K": {"300 K": -101}}, "gap_of_these_bands_eV": 1.85}, "structure": {"cell": {"a": 6.54, "b": 14.387, "c": 6.35}, "sites": [["K", "8j", 0.2407, 0.1741, 0], ["Na", "4a", 0, 0, 0.25], ["Ga", "4b", 0.5, 0, 0.25], ["P", "8j", 0.2, 0.4075, 0]], "relaxed_in": "r²SCAN+rVV10", "starting_structure": "a measured one from the Crystallography Open Database"}, "ground_state": {"method": "r²SCAN+rVV10", "program": "dft", "energy_above_hull_meV_per_atom": 0, "magnetic_order": "none"}, "notes_on_the_results": {"notes": ["The bands have a gap of 1.85 eV, against a gap of 1.85 eV without spin–orbit coupling.", "Within 0.3 eV of their bottom, the conduction bands have minima at a point near k = (0, 1, 0.31) (2 valleys), at a point near k = (0.49, 0.47, 0.43) (4 valleys, 0.15 eV higher) and at Γ (one valley, 0.15 eV higher). Here k is in the reciprocal axes of the conventional cell. Valleys with a barrier of under 15 meV between them count as one.", "The undoped values hang on the gap, and the coefficient above all on the assumption that electrons and holes have the same relaxation time. At 900 K they hold only for a perfect crystal, since a real one's defects can outnumber so few carriers. At 900 K the coefficient can be tens of μV/K off, since the sums count no state over 18 kT from the Fermi level. At 300 and 600 K the gap is too wide for the sums to give them.", "The highest power factor is sought among the dopings of 10¹⁷ to 10²¹ per cm³ that give the coefficient the carriers' own sign, and leave the Fermi level within 0.5 eV of the gap. At 300 K it is still rising at one of those limits. At 300 K its coefficient is under 100 μV/K in size, so the carriers' own conduction of heat would leave a poor thermoelectric."]}, "run_times": {"this_property": ["r²SCAN single point, 2 runs (12 atoms): 8 s (32 k-points) and 14 s (128 k-points) on 4 vCPUs (AMD EPYC).", "r²SCAN single point with band energies (12 atoms, 32 k-points, bands at 61 k-points): 8 s on 16 vCPUs (AMD EPYC).", "r²SCAN single point with band energies, 2 runs (12 atoms, 32 k-points): 12 s (bands at 20 k-points) and 17 s (bands at 47 k-points) on 4 vCPUs (AMD EPYC).", "r²SCAN+SOC single point with band energies, 3 runs (12 atoms, 32 k-points): from 13 s (bands at 30 k-points) to 39 s (bands at 169 k-points) on 16 vCPUs (AMD EPYC), summing to 90 s.", "BoltzTraP2, band interpolation and Boltzmann transport (12 atoms, 10 bands, 330 irreducible k-points): 5 s on 4 vCPUs (AMD EPYC).", "BoltzTraP2, band interpolation and search for valleys (12 atoms, 10 bands, 330 irreducible k-points): 4 s on 4 vCPUs (AMD EPYC).", "Together these used 30 vCPU-minutes."]}}